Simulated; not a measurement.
{"formula": "Ta3MnB7", "space_group": "Cmcm", "property": "plasma frequency and Fermi velocity", "method": {"name": "r²SCAN", "program": "The DFT code and BoltzTraP2 26.3.1", "known_error": "In our tests on 28 metals, its plasma frequencies missed the measured ones by 13% in the median and were mostly too high, most of all in the magnets Fe and FeSn, at 1.7 and 2.6 times the measured."}, "notes": ["BoltzTraP2 interpolated the bands from 3465 irreducible k-points. The sums over the Fermi surface are at 300 K, without spin–orbit coupling. The plasma frequency is Drude's, unscreened. All electrons are taken to have one mean free path λ, which isn't calculated. Correlations that make electrons heavier are left out."], "structure": {"cell": {"a": 3.175, "b": 14.198, "c": 8.766}, "sites": [["Ta", "4c", 0, 0.2494, 0.25], ["Ta", "8f", 0, 0.1066, 0.5535], ["Mn", "4c", 0, 0.0483, 0.25], ["B", "4c", 0, 0.4324, 0.25], ["B", "8f", 0, 0.2728, 0.5336], ["B", "8f", 0, 0.3681, 0.6518], ["B", "8f", 0, 0.4854, 0.5947]], "relaxed_in": "r²SCAN", "starting_structure": "a calculated one from the Alexandria database"}, "values": {"plasma_frequency_eV": 3.69, "rms_fermi_velocity_1e5_m_per_s": 3.99, "resistivity_times_mean_free_path_1e-16_ohm_m2": 15.8, "lowest_plasma_frequency_eV": 3.49, "highest_plasma_frequency_eV": 3.91, "resistivity_times_mean_free_path_along_best_axis_1e-16_ohm_m2": 14.9, "resistivity_times_mean_free_path_along_worst_axis_1e-16_ohm_m2": 16.8}, "ground_state": {"method": "r²SCAN", "program": "dft", "energy_above_hull_meV_per_atom": 56, "magnetic_order": "none"}, "notes_on_the_results": {"notes": ["The plasma frequency is 3.91 eV along b, 3.67 along c and 3.49 along a, with a root mean square of 3.69. On their own k-mesh, these sums have 0.29 states per eV and atom at the Fermi level.", "The resistivity times λ is 14.9 × 10⁻¹⁶ Ω m² along b, 15.8 along c and 16.8 along a, with a harmonic mean of 15.8."]}, "run_times": {"this_property": ["r²SCAN single point with band energies, 11 runs (22 atoms, 240 k-points): from 16 s (bands at 204 k-points) to 56 s (bands at 1,155 k-points) on 16 vCPUs, summing to 6.0 min.", "BoltzTraP2, band interpolation and Boltzmann transport, 4 runs (22 atoms, 9 bands): from 5 s (88 irreducible k-points) to 17 s (1,367 irreducible k-points) on 4 vCPUs, summing to 33 s.", "BoltzTraP2, band interpolation and Boltzmann transport (22 atoms, 9 bands, 3,465 irreducible k-points): 42 s on 32 vCPUs (AMD EPYC).", "Together these used 2.0 vCPU-hours."]}}